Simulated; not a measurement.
{"formula": "La3ScAl8", "space_group": "R3m", "property": "Bader charges", "method": {"name": "r²SCAN, with Bader's analysis of the density", "program": "our DFT code", "known_error": "In our tests on over 100 crystals, our DFT code's and VASP's mean charges of an element differed by 0.01 e in the median, and by about 0.3 e at most, in perchlorates, where our DFT code's match a calculation with all the electrons."}, "notes": ["A Bader charge is not an oxidation state: in a salt it's usually smaller, and in an alloy it also counts how the atoms share the space.", "Our own script averages the atoms' charges, and gives any maximum of the density on a bond between two like atoms of a non-metal or metalloid to those atoms.", "Electrons between the atoms, as in an electride, count as an atom's unless the density has a maximum there."], "structure": {"cell": {"a": 5.652, "c": 27.808}, "sites": [["La", "3a", 0, 0, 0], ["La", "3a", 0, 0, 0.125], ["La", "3a", 0, 0, 0.4996], ["Sc", "3a", 0, 0, 0.6246], ["Al", "3a", 0, 0, 0.3117], ["Al", "3a", 0, 0, 0.813], ["Al", "9b", 0.1659, 0.8341, 0.898], ["Al", "9b", 0.1678, 0.8322, 0.393]], "relaxed_in": "r²SCAN", "starting_structure": "a calculated one from the Materials Project"}, "values": {"mean_charges_e": {"La": 1.06, "Sc": 1.37, "Al": -0.57}, "mean_basin_volumes_Å3": {"La": 23.2, "Sc": 14.1, "Al": 21.6}}, "ground_state": {"method": "r²SCAN", "program": "our DFT code", "energy_above_hull_meV_per_atom": 37, "magnetic_order": "none"}, "run_times": {"this_property": ["Our DFT code, r²SCAN single point with Bader charges (12 atoms, 392 k-points): 31 s on 4 vCPUs (AMD EPYC)."]}}